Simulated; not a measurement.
{"formula": "Rb2NaCrH6", "space_group": "Fm-3m", "property": "effective masses", "method": {"name": "r²SCAN without spin–orbit coupling or phonons, as the bare bands' conductivity masses, averaged over each edge's carriers at 300 K", "program": "The DFT code and BoltzTraP2 26.3.1", "known_error": "We have no test on magnets or on bands as narrow as its holes', whose masses depend strongly on the functional, and whose real carriers often hop as small polarons."}, "notes": ["The distance to the next band is the least at one k-point, among the states within 0.1 eV of the edge.", "The masses are averaged over magnetic domains.", "Spin–orbit coupling splits a degenerate valence top, and in our tests on nine cubic crystals made the holes' density-of-states mass 1.8 times lighter.", "The moments are held in their order, which a real crystal may have lost at 300 K. Another order, even of nearly the same energy, can halve or double a heavy mass.", "Values are capped at 50 mₑ. A heavier mass is only rough, and the interpolation's noise can make it far too light.", "The remaining notes are on the crystal's structure and ground state.", "r²SCAN can choose the wrong magnetic order, or give one to a crystal that really has none."], "caution": "The crystal's structure or ground state is in some doubt; see the notes after the results.", "values": {"electron_mass_mₑ": 0.92, "electron_density_of_states_mass_mₑ": 0.97, "effective_density_of_conduction_states_at_300_K_per_cm3": 2.4e+19, "distance_to_the_next_conduction_band_of_its_spin_eV": 0.4, "hole_mass_mₑ": "over 50", "hole_density_of_states_mass_mₑ": "over 50", "distance_to_the_next_valence_band_of_its_spin_eV": 0.0}, "structure": {"cell": {"a": 8.357}, "sites": [["Rb", "8c", 0.25, 0.25, 0.25], ["Na", "4a", 0, 0, 0], ["Cr", "4b", 0.5, 0.5, 0.5], ["H", "24e", 0.2886, 0, 0]], "relaxed_in": "r²SCAN", "starting_structure": "a calculated one from the Alexandria database"}, "ground_state": {"method": "r²SCAN", "program": "dft", "energy_above_hull_meV_per_atom": 0, "magnetic_order": "antiferromagnetic"}, "notes_on_the_results": {"notes": ["Holes: 140 mₑ in all directions. Their density-of-states mass, with all bands and valleys, is 53 mₑ. Two bands of one spin meet at the edge, to within 5 meV.", "The magnetic cell is twice as large as the crystal's primitive cell. That folds the bands, so the next band can be the same one, brought from another wavevector.", "The remaining notes are on the crystal's structure and ground state.", "Without a U, the gap in r²SCAN of a compound with moments on an open d shell can be several times too narrow."]}, "run_times": {"this_property": ["r²SCAN single point with band energies, 5 runs (20 atoms, 216 k-points, spin-polarised): from 10 s (bands at 30 k-points) to 36 s (bands at 320 k-points) on 16 vCPUs (Intel Xeon), summing to 1.9 min.", "BoltzTraP2, band interpolation and Boltzmann transport (20 atoms, 10 bands, 201 irreducible k-points): 4 s on 4 vCPUs (AMD EPYC).", "Together these used 31 vCPU-minutes."]}}